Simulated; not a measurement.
{"formula": "Zr2Co3Ni", "space_group": "R-3m", "property": "optical response and colour of a metal", "method": {"name": "r²SCAN", "program": "dft", "known_error": "In our tests on 21 metals, its reflectance near 633 nm missed the measured one by 4 percentage points in the median, but by 19 to 28 in copper, TiN and AuAl₂, and in an earlier test by 38 in VN."}, "notes": ["The spectrum is that of independent particles, without local fields or spin–orbit coupling. The free electrons' damping isn't calculated, but taken as 0.1 eV. The transitions between bands are smeared by 0.1 eV, and their lifetimes, which would smooth peaks and dips, are left out.", "A reflectance is a flat surface's at normal incidence, and the colour is that of its mirror reflection in daylight. They and ε are means over polarisations. The film is free-standing and has that mean ε, and the sunlight is AM1.5G. The sphere is far smaller than the wavelength, and a value for a range is a mean over photon energy.", "These are the figures of the magnetic order that is given, and can change much with that order. The plasma energy and colour can be far off if the moments are false.", "The lowest plasmon is taken as the first energy at which ε₁ rises through zero with an ε₂ under 2, or under 5 if that zero is sharp. The strongest peak of energy loss can lie far higher. Over 8 eV ε₁ often grazes zero, so the plasmon can be many eV wide, and another zero could have counted. Its energy hasn't been tested against measurement.", "The remaining notes are on the crystal's structure and ground state.", "r²SCAN puts the magnetic metals Cr, Fe and Co too low in energy beside many of their compounds, so one that has been made can seem unstable, most of all where that element is among its competing phases.", "r²SCAN can give a metal moments that are too large, or that the real one lacks, and can choose the wrong order."], "structure": {"cell": {"a": 4.823, "c": 12.519}, "sites": [["Zr", "6c", 0, 0, 0.3804], ["Co", "9d", 0.5, 0, 0.5], ["Ni", "3a", 0, 0, 0]], "relaxed_in": "r²SCAN", "starting_structure": "a calculated one from the Alexandria database"}, "values": {"unscreened_plasma_energy_of_free_electrons_eV": 3.45, "polarisation_of_plasmon_and_onset": "none, as they are those of the mean ε", "lowest_plasmon_eV": 16.14, "interband_onset_eV": null, "reflectance_percent": {"450 nm": 57, "550 nm": 59, "633 nm": 62, "650 nm": 62}, "permittivity_at_633_nm": {"ε1": -3.9, "ε2": 28}, "interband_ε2": {"0.5 eV": 56, "0.75 eV": 50, "1 eV": 52, "1.25 eV": 47, "1.5 eV": 40, "2 eV": 27, "3 eV": 19, "5 eV": 8.5}, "plasmonic_quality_−ε1/ε2_at_633_nm": 0.14, "colour_CIELAB": {"L*": 82, "a*": 1, "b*": 2, "C*": 3}, "sunlight_absorbed_by_an_opaque_piece_percent": 37, "daylight_through_a_10_nm_film_percent": 18, "width_of_hyperbolic_range_eV": 0.0, "absorption_of_a_small_sphere_in_water_um2_per_um3": {"400 to 700 nm": 12, "700 to 1350 nm": 3.4}, "mean_interband_ε2_from_800_to_2500_nm": 49}, "ground_state": {"method": "r²SCAN", "program": "dft", "energy_above_hull_meV_per_atom": 36, "magnetic_order": "ferromagnetic"}, "notes_on_the_results": {"notes": ["The free electrons' plasma energy is 3.45 eV (3.5 across c and 3.4 along c). The mean ε₁ first rises through zero at 0.55 eV, but with an ε₂ of 61 that is too damped to count as a plasmon. The lowest zero that is sharp, or has little loss, is the plasmon at 16.14 eV.", "The mean ε₂ of the transitions between bands is already over 1 at 0.3 eV, the lowest energy that is looked at, so no onset is given. A clear window, in which it stays under 1 just above the plasmon, is looked for only where the plasmon lies under 5 eV.", "At 633 nm, depending on the polarisation, it reflects 61% across c and 63% along c, a contrast of 3 points by the unrounded values.", "The absorption of a small sphere of it in water has no strong, clear peak between 0.5 and 5 eV, but rises to 62 μm² per μm³ by 5 eV. The sphere's plasmon needs ε₁ near −3.5 and a small ε₂.", "From 1.28 eV to 1.59 eV, ε₁ is negative for one polarisation and positive for another. But to count as hyperbolic it has to be larger in size than ε₂ in both, and no such range is 0.05 eV wide. Within that stretch it comes nearest at 1.37 eV, where ε is 4.8 + 42i across c and −6.2 + 51i along c."]}, "run_times": {"this_property": ["r²SCAN single point with independent-particle optics (6 atoms, 1,200 k-points, 108 bands, k·p interpolation between the k-points, spin-polarised): 3.1 min on 4 vCPUs (AMD EPYC)."]}}